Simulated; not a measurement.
{"formula": "Na2CaV4O12", "space_group": "P4/nbm", "property": "effective masses", "method": {"name": "r²SCAN without spin–orbit coupling or phonons, as the bare bands' conductivity masses, averaged over each edge's carriers at 300 K", "program": "The DFT code and BoltzTraP2 26.3.1"}, "notes": ["A carrier's mass is the harmonic mean over directions.", "The distance to the next band is the least at one k-point, among the states within 0.1 eV of the edge.", "A density-of-states mass gives the effective density of states at 300 K, and can lie under the conductivity mass where a band isn't parabolic.", "Values are capped at 50 mₑ. A heavier mass is only rough, and the interpolation's noise can make it far too light.", "The remaining notes are on the crystal's structure and ground state.", "In a chromate or an alkali metal's vanadate, the gap in r²SCAN can be too wide, as four were by 15 to 23% in our tests."], "caution": "Some of these results are doubtful; see the notes after them.", "structure": {"origin_choice": 2, "cell": {"a": 10.351, "c": 4.943}, "sites": [["Na", "4e", 0, 0, 0], ["Ca", "2a", 0.25, 0.25, 0], ["V", "8l", 0.527, 0.25, 0.5], ["O", "8m", 0.1291, 0.8709, 0.3502], ["O", "16n", 0.0604, 0.1834, 0.2594]], "relaxed_in": "r²SCAN", "starting_structure": "a calculated one from the Materials Project"}, "values": {"electron_mass_mₑ": 34, "electron_masses_by_direction_mₑ": {"in the ab plane": 29, "along c": "over 50"}, "electron_density_of_states_mass_mₑ": 21, "effective_density_of_conduction_states_at_300_K_per_cm3": 2.4e+21, "conduction_bottom_at": "Γ", "distance_to_the_next_conduction_band_eV": 0.0, "hole_mass_mₑ": 4.4, "hole_masses_by_direction_mₑ": {"in the ab plane": 13, "along c": 1.9}, "hole_density_of_states_mass_mₑ": 5.1, "effective_density_of_valence_states_at_300_K_per_cm3": 2.9e+20, "valence_top_at": "Γ", "distance_to_the_next_valence_band_eV": 0.0}, "ground_state": {"method": "r²SCAN", "program": "dft", "energy_above_hull_meV_per_atom": 0, "magnetic_order": "none"}, "notes_on_the_results": {"notes": ["Electrons, whose edge lies at Γ: 28.8 mₑ in the ab plane and 51 along c, with a harmonic mean of 33.7. Their density-of-states mass, with all bands and valleys, is 20.7 mₑ. At the edge's own wavevector, the next band lies 0.01 eV higher. Among the states within 0.1 eV of the edge, that vertical distance falls to zero."], "on_the_method": {"known_error": "We have no test on bands as narrow as its electrons' and holes', whose masses depend strongly on the functional, and whose real carriers often hop as small polarons."}}, "run_times": {"this_property": ["r²SCAN single point with band energies, 5 runs (38 atoms, 24 k-points): from 11 s (bands at 9 k-points) to 63 s (bands at 320 k-points) on 16 vCPUs (AMD EPYC), summing to 2.8 min.", "r²SCAN single point with band energies (38 atoms, 24 k-points, bands at 1 k-point): 18 s on 4 vCPUs (AMD EPYC).", "BoltzTraP2, band interpolation and Boltzmann transport (38 atoms, 15 bands, 78 irreducible k-points): 3 s on 4 vCPUs (AMD EPYC).", "Together these used 46 vCPU-minutes."]}}